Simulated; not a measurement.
{"material": "a (110) superlattice of rock-salt SrO and BaO, with 1 and 1 planes of cations in turn, stress-free", "wanted": "its permittivity, soft modes and gap, as a capacitor's dielectric", "series": ["a (hkl) superlattice of rock-salt SrO and BaO, with 1 and 1 planes of cations in turn, stress-free: the layers' plane changes", "a (110) superlattice of rock-salt SrO and BaO, stress-free: the number of planes of each changes"], "method": "Plane-wave PAW DFT in VASP 6.6.1 (a patched build, r10), at 0 K and without spin, in a neutral periodic cell, Sr₂Ba₂O₄. It has a cutoff of 600 eV, mostly the GW potentials, a correction for Pulay stress, and 27 k-points, moved a quarter of a step off Γ. The learned potential PET-MAD searched for distortions from 34 shaken starts, and PBEsol relaxed its lowest minimum. Each functional relaxed the atoms and the lattice itself, and went on downhill wherever a vibration at Γ was unstable, alone or with a strain, whose stiffness was taken from the learned potential. So only distortions with this cell's period were tried. Force constants are by central differences: along all 21 directions in PBEsol, and along the soft and polar ones (15 in r²SCAN+rVV10 and 13 in the LDA) in the others, with PBEsol's between the rest. Optical permittivities and Born charges are by perturbation theory, which VASP doesn't have for meta-GGAs. So each permittivity that is labelled r²SCAN+rVV10 has that functional's structure and forces, but PBEsol's optical part and Born charges on that structure. For fields of 1 MV/cm, the atoms are relaxed at fixed strain under the field's forces on their zero-field Born charges, with the symmetry that the field leaves. Gaps are on a finer mesh through Γ. A hybrid's is for the r²SCAN+rVV10 structure, as PBEsol's gap there plus the hybrid's change from it on a coarse mesh. The dielectric-dependent hybrid is PBE0 with its share of exact exchange set to 1 over PBEsol's mean optical permittivity there.", "definitions": "Permittivities are relative and at fixed strain, for one domain with classical ions at 0 K, and have no part from moving walls, hopping defects or carriers. a, b and c are the conventional axes of the ideal rock-salt structure, as this cell deforms them. Where it shears them, values along a, b and c are along the three perpendicular directions that lie nearest to them. A mean is a third of the trace. A numerical range is for every force constant being 0.1 eV/Å² stiffer or softer, and a permittivity is given as over a value where a direction that carries a dipole is too flat to resolve. The permittivity between two fields is the change in electric displacement over the change in field, each applied to the relaxed cell. An axis's soft mode is the lowest transverse vibration that gives at least a tenth of the ions' permittivity along it, or else the one that gives most. Where several give about a tenth, a slight change in the forces can change which that is. A negative frequency is an imaginary one. A polar distortion is one that allows a polarisation which the ions on their ideal sites wouldn't, and may be only a dopant's off-centring. Shifts are from the nearest ideal sites, less the anions' mean shift. Their polarisation has no part from the electrons, and includes that of the atoms that move around a dopant or vacancy, which isn't ferroelectricity. Space groups hold within 0.012 Å, and coordinations are Hoppe's effective ones. A cell's framework is the bonds of the cations on Sr's sites, up to 1.3 times each one's mean length. The cell counts as its phase while it keeps most of the ideal framework's bonds, gains few others, and keeps roughly its shape, so it may be tilted, distorted, or rebuilt around a dopant.", "known_errors": ["Against measurements, where the first method is judged by marks that were set beforehand. In these checks alone, a cell with any polar distortion counts as having a 1/ε of 0, since none of the measured crystals is ferroelectric.", "1/ε of rock-salt oxides at room temperature, in r²SCAN+rVV10, PBEsol and the LDA: 4 values are off by a mean 20%, 32% and 29%, or with signs −18%, −32% and −27% (mark 20%). That passes.", "1/ε between undoped oxides or their axes, in r²SCAN+rVV10, PBEsol and the LDA: 20 changes are off by 23%, 24% and 26% of their mean size (mark 50%); the sign is right in 20, 20 and 20 of 20 (mark 80%). That passes. Scored again afterwards, with each polar cell's own permittivity: 20 changes are off by 24%, 26% and 26% of their mean size; the sign is right in 20, 19 and 20 of 20.", "The permittivity in a field has no check against measurements for such oxides.", "Undoped oxides' soft modes at room temperature, in r²SCAN+rVV10, PBEsol and the LDA: 11 values are off by a mean 17%, 27% and 15%, or with signs −14%, −27% and −9% (mark 15%). That misses.", "Undoped oxides' lattice constants at room temperature, in r²SCAN+rVV10, PBEsol and the LDA: 12 values are off by a mean 0.2%, 0.3% and 1.2%, or with signs −0.2%, −0.3% and −1.2% (mark 0.5%). That passes.", "Undoped oxides' optical permittivity, which for the first method is PBEsol's on its structure, in r²SCAN+rVV10, PBEsol and the LDA: 7 values are off by a mean 15%, 16% and 15%, or with signs 15%, 16% and 15% (mark 10%). That misses.", "Undoped oxides' gaps, mostly optical ones, in HSE06, the dielectric-dependent hybrid, r²SCAN+rVV10, PBEsol and the LDA: 18 values are off by a mean 8%, 6%, 29%, 42% and 40%, or with signs −2.6%, 3.0%, −29%, −42% and −40% (mark 10%); 11 changes are off by 38%, 20%, 38%, 48% and 43% of their mean size (mark 50%); the sign is right in 10, 11, 10, 9 and 10 of 11 (mark 80%). That passes.", "No superlattice has a check against measurements.", "A finer k-mesh moved a soft mode's force constant by up to 0.1 eV/Å² in rutile, anatase and SrTiO₃, which is about 3% of a permittivity of 100, and 30% of one of 1,000. Equivalent axes can differ by as much. Four cases were repeated whole on finer meshes, which moved their gaps by under 1%.", "In the first 63 repeats in Quantum ESPRESSO, with other potentials, PBEsol's 1/ε differed by a median 3%. Soft crystals differed more: KTaO₃'s permittivity was about 330 here and 2,500 there, and BaO's 109 and 75.", "The learned potential slightly favours polar forms. Of the first 135 cells that were searched again from another seed, two ended lower, by 1 and 4 meV per formula unit. "], "doubts": ["Some of these results are doubtful; see the notes after them."], "static_permittivity_normal_to_the_layers": {"r²SCAN+rVV10": 51.4, "PBEsol": 48.0, "LDA": 38.8}, "static_permittivity_along_a_b_c": {"r²SCAN+rVV10": [51.4, 51.4, 277], "PBEsol": [48.0, 48.0, 24.2], "LDA": [38.8, 38.8, 19.8]}, "mean_static_permittivity": {"r²SCAN+rVV10": 127, "PBEsol": 40.1, "LDA": 32.5}, "optical_permittivity_along_a_b_c": {"PBEsol on the r²SCAN+rVV10 structure": [4.08, 4.08, 4.08], "PBEsol": [4.13, 4.13, 4.1], "LDA": [4.17, 4.17, 4.12]}, "normal to the layers": {"static_permittivity's_numerical_range": {"r²SCAN+rVV10": [45.8, 59.3], "PBEsol": [43.8, 53.5], "LDA": [36.3, 41.9]}, "permittivity_between_fields_of_±1_MV_per_cm": {"r²SCAN+rVV10": 49.4, "PBEsol": 47.3, "LDA": 38.7}, "polarisation_gained_in_each_field_uC_per_cm2": {"r²SCAN+rVV10": [4.28, 4.28], "PBEsol": [4.1, 4.1], "LDA": [3.34, 3.34]}, "energy_stored_in_each_field_J_per_cm3": {"r²SCAN+rVV10": [2.08, 2.08], "PBEsol": [2.04, 2.04], "LDA": [1.66, 1.66]}}, "soft_mode_along_a_b_c_per_cm": {"r²SCAN+rVV10": [83, 83, 36], "PBEsol": [92, 92, 157], "LDA": [94, 94, 188]}, "its_share_of_the_ions'_permittivity": {"r²SCAN+rVV10": [0.67, 0.67, 0.99], "PBEsol": [0.55, 0.55, 0.38], "LDA": [0.22, 0.22, 0.82]}, "the_cell's_lowest_and_highest_optical_vibration_per_cm": {"PBEsol": [82, 267]}, "gap_eV": {"r²SCAN+rVV10": 2.54, "PBEsol": 2.24, "LDA": 2.11, "HSE06": 3.59, "dielectric-dependent hybrid": 4.27}, "dielectric-dependent_hybrid's_share_of_exact_exchange": 0.245, "space_group": {"r²SCAN+rVV10": "P4mm, with a polar distortion", "PBEsol": "P4mm, with a polar distortion", "LDA": "P4mm, with a polar distortion"}, "a_b_c_A": {"r²SCAN+rVV10": [5.352, 5.352, 5.351], "PBEsol": [5.303, 5.303, 5.391], "LDA": [5.24, 5.24, 5.352]}, "angles_deg": {"r²SCAN+rVV10": [90.0, 90.0, 90.0], "PBEsol": [90.0, 90.0, 90.0], "LDA": [90.0, 90.0, 90.0]}, "volume_per_formula_unit_A3": {"r²SCAN+rVV10": 38.32, "PBEsol": 37.9, "LDA": 36.74}, "mean_polar_shift_of_Sr_along_a_b_c_A": {"r²SCAN+rVV10": [0.0, 0.0, 0.03], "PBEsol": [0.0, 0.0, 0.147], "LDA": [0.0, 0.0, 0.157]}, "polarisation_of_the_ions'_shifts_by_formal_charges_uC_per_cm2": {"r²SCAN+rVV10": 2.2, "PBEsol": 11.0, "LDA": 12.6}, "saddles_that_it_left": {"PBEsol": ["P4/mmm, with a vibration of 72i per cm, for a gain of 1.53 meV per formula unit"]}, "what_explains_them_in_r²SCAN+rVV10": {"by_element": {"Sr": {"mean_bond_A": 2.674, "shortest_bond_A": 2.63, "coordination": 6.0, "largest_shift_A": 0.03, "mean_PBEsol_born_charge_along_a_b_c_e": [2.45, 2.45, 2.51]}, "Ba": {"mean_bond_A": 2.676, "shortest_bond_A": 2.669, "coordination": 6.0, "largest_shift_A": 0.02, "mean_PBEsol_born_charge_along_a_b_c_e": [2.77, 2.77, 2.68]}, "O": {"largest_shift_A": 0.02, "mean_PBEsol_born_charge_along_a_b_c_e": [-2.61, -2.61, -2.59]}}, "framework's_bonds": {"ideal": 24, "lost": 0, "new": 0}, "valence_edge": {"over_the_mean_potential_at_the_oxygen_cores_eV": 121.59, "elements'_shares": {"O": 0.86, "Ba": 0.14}}, "conduction_edge": {"over_the_mean_potential_at_the_oxygen_cores_eV": 124.13, "elements'_shares": {"Sr": 0.6, "Ba": 0.38}}}, "changes": {"from": "rock-salt SrO, stress-free", "1000 over the mean static permittivity": {"r²SCAN+rVV10": -50.8, "PBEsol": -25.9, "LDA": -23.3, "methods_agree_on_the_sign": "yes"}, "the gap, in eV": {"r²SCAN+rVV10": -1.21, "PBEsol": -0.95, "LDA": -1.0, "HSE06": -1.22, "dielectric-dependent hybrid": -1.35, "methods_agree_on_the_sign": "yes"}}, "r²SCAN+rVV10_structure": {"cell_A": [[5.352, 0.0, 0.0], [0.0, 5.352, 0.0], [0.0, 0.0, 5.351]], "fractional_positions": {"Sr": "0.0000 0.0000 0.0031; 0.5000 0.5000 0.0031", "Ba": "0.0000 0.5000 0.5018; 0.5000 0.0000 0.5018", "O": "0.5000 0.5000 0.4945; 0.5000 0.0000 0.0006; 0.0000 0.5000 0.0006; 0.0000 0.0000 0.4945"}}, "notes_on_the_results": {"doubts": ["The functionals differ more than twofold on the polarisation of its ions' shifts, so their static permittivities are for different states.", "In r²SCAN+rVV10, PBEsol and the LDA the cell is polar, so its permittivity may be a frozen ferroelectric's, and far from that at room temperature."]}, "run_times": ["a search with the learned potential PET-MAD, 3 runs (8 to 16 atoms): 40 to 47 s each on 16 vCPUs (AMD EPYC).", "PBEsol relaxation in VASP, 7 runs (8 to 16 atoms): 39 to 214 s each on 16 vCPUs (AMD EPYC, Intel Xeon).", "PBEsol forces on displaced atoms in VASP, 4 runs (8 to 16 atoms): 103 to 486 s each on 16 vCPUs (AMD EPYC, Intel Xeon).", "r²SCAN+rVV10 relaxation in VASP, 3 runs (8 to 16 atoms): 601 to 1,218 s each on 16 vCPUs (AMD EPYC, Intel Xeon).", "PBEsol permittivity and Born charges by perturbation theory in VASP, 4 runs (8 to 16 atoms): 221 to 1,070 s each on 16 vCPUs (AMD EPYC).", "r²SCAN+rVV10 forces on displaced atoms in VASP, 5 runs (8 to 16 atoms): 344 to 1,448 s each on 16 vCPUs (AMD EPYC).", "r²SCAN+rVV10 relaxation under constant forces in VASP (8 atoms): 469 s on 16 vCPUs (AMD EPYC).", "r²SCAN+rVV10 levels on a fine mesh in VASP (8 atoms): 335 s on 16 vCPUs (AMD EPYC).", "PBEsol relaxation under constant forces in VASP (8 atoms): 104 s on 16 vCPUs (AMD EPYC).", "PBEsol levels on a fine mesh in VASP, 4 runs (8 to 16 atoms): 78 to 188 s each on 16 vCPUs (AMD EPYC, Intel Xeon).", "LDA relaxation in VASP, 3 runs (8 to 16 atoms): 59 to 299 s each on 16 vCPUs (AMD EPYC).", "LDA forces on displaced atoms in VASP, 3 runs (8 to 16 atoms): 101 to 439 s each on 16 vCPUs (AMD EPYC, Intel Xeon).", "LDA permittivity and Born charges by perturbation theory in VASP (8 atoms): 143 s on 16 vCPUs (AMD EPYC).", "LDA relaxation under constant forces in VASP (8 atoms): 58 s on 16 vCPUs (AMD EPYC).", "LDA levels on a fine mesh in VASP (8 atoms): 164 s on 16 vCPUs (AMD EPYC).", "HSE06 single point in VASP, 3 runs (8 to 16 atoms): 190 to 446 s each on 32 vCPUs (AMD EPYC, Intel Xeon).", "dielectric-dependent hybrid single point in VASP (8 atoms): 187 s on 32 vCPUs (AMD EPYC)."]}